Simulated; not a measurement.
{"formula": "LiTlHgS2", "space_group": "C2/m", "property": "spin–orbit splittings at the band edges", "method": {"name": "r²SCAN with spin–orbit coupling", "program": "dft", "known_error": "In our tests on 11 semiconductors with no atom heavier than tellurium, r²SCAN's split-off energies were typically 5% under the measured ones (in Carrier and Wei, arXiv:cond-mat/0403409), while its gaps are usually too narrow, and its spin splittings have had only one test against measurement (Sakano et al., arXiv:1205.3005)."}, "notes": ["The bands, and so the gap, were made self-consistent with spin–orbit coupling, with no atom moved.", "The crystal has an inversion, which with time reversal keeps every level twofold, so no band's spins are split.", "Coordinates of k are in the reciprocal axes of the conventional cell.", "The remaining notes are on the crystal's structure and ground state.", "The gap in r²SCAN+rVV10 is typically 20 to 30% too narrow, by our tests."], "caution": "The crystal's structure or ground state is in some doubt; see the notes after the results.", "values": {"r²SCAN_gap_without_the_coupling_eV": 1.33, "r²SCAN_gap_with_the_coupling_eV": 1.23, "valence_top_at": "near k = (0, 0.15, 0.5)", "conduction_bottom_at": "zone-boundary point k = (1, 0, 0)", "valence_spin_splitting_meV": 0, "valence_spin_splitting_coefficient_α_eV_Å": 0, "conduction_spin_splitting_meV": 0, "conduction_spin_splitting_coefficient_α_eV_Å": 0}, "structure": {"cell": {"a": 13.146, "b": 4.069, "c": 9.251, "beta": 106.55}, "sites": [["Li", "4i", 0.1827, 0, 0.0597], ["Tl", "4i", 0.1412, 0, 0.6505], ["Hg", "4i", 0.4379, 0, 0.7918], ["S", "4i", 0.1715, 0, 0.321], ["S", "4i", 0.3722, 0, 0.0762]], "relaxed_in": "r²SCAN+rVV10", "starting_structure": "a calculated one from the Alexandria database"}, "ground_state": {"method": "r²SCAN+rVV10", "program": "dft", "energy_above_hull_meV_per_atom": 55, "magnetic_order": "none"}, "notes_on_the_results": {"notes": ["Without the coupling, neither edge is a threefold level that lies clear of the other bands, so no split-off energy is given.", "The remaining notes are on the crystal's structure and ground state.", "The crystal's relaxation moved far from the starting structure."]}, "run_times": {"this_property": ["r²SCAN single point, 2 runs (10 atoms): 9 s (48 k-points) and 21 s (180 k-points) on 4 vCPUs (Intel Xeon).", "r²SCAN single point with band energies (10 atoms, 48 k-points, bands at 100 k-points): 9 s on 16 vCPUs (Intel Xeon).", "r²SCAN single point with band energies, 2 runs (10 atoms, 48 k-points): 11 s (bands at 15 k-points) and 18 s (bands at 58 k-points) on 4 vCPUs (Intel Xeon).", "r²SCAN+SOC single point with band energies (10 atoms, 48 k-points, with a search for the band edges over many further k-points): 12 s on 16 vCPUs (Intel Xeon).", "Together these used 9.5 vCPU-minutes."]}}